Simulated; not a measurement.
{"formula": "NH5FeP3O10", "space_group": "C2/c", "property": "effective masses", "method": {"name": "r²SCAN+U without spin–orbit coupling or phonons, as the bare bands' conductivity masses, averaged over each edge's carriers at 300 K", "program": "The DFT code and BoltzTraP2 26.3.1"}, "notes": ["A carrier's mass is the harmonic mean over directions.", "The distance to the next band is the least at one k-point, among the states within 0.1 eV of the edge.", "The moments are held in their order, which a real crystal may have lost at 300 K. Another order, even of nearly the same energy, can halve or double a heavy mass.", "Values are capped at 50 mₑ. A heavier mass is only rough, and the interpolation's noise can make it far too light.", "These masses can depend strongly on the U, and with the same U two codes differed by a quarter in one of our tests. Real carriers in such a crystal may hop as small polarons, which are left out.", "Coordinates of k are in the reciprocal axes of the conventional cell.", "The remaining notes are on the crystal's structure and ground state.", "In our tests on oxides, the gap in r²SCAN with a U missed measured ones by 0.5 eV on average, and was about as often too wide as too narrow.", "r²SCAN+U can choose the wrong magnetic order, or give one to a crystal that really has none."], "caution": "Some of these results are doubtful; see the notes after them.", "values": {"electron_mass_mₑ": "over 50", "electron_masses_by_direction_mₑ": {"along a": "over 50", "along b": "over 50", "normal to the ab plane": "over 50"}, "electron_density_of_states_mass_mₑ": 30, "effective_density_of_conduction_states_at_300_K_per_cm3": 4.2e+21, "conduction_bottom_at": "Γ", "distance_to_the_next_conduction_band_of_its_spin_eV": 0.01, "hole_mass_mₑ": 6.5, "hole_masses_by_direction_mₑ": {"at 2° from c": 3.3, "along b": 7.3, "at 2° from the normal to the bc plane": "over 50"}, "hole_density_of_states_mass_mₑ": 7.3, "effective_density_of_valence_states_at_300_K_per_cm3": 4.9e+20, "valence_top_at": "zone-boundary point k = (1, 0, 0)", "distance_to_the_next_valence_band_of_its_spin_eV": 0.05}, "structure": {"cell": {"a": 12.204, "b": 8.275, "c": 9.579, "beta": 113.39}, "sites": [["N", "4e", 0, 0.5508, 0.25], ["H", "4c", 0.25, 0.25, 0], ["H", "8f", 0.0092, 0.4771, 0.3392], ["H", "8f", 0.0754, 0.3778, 0.78], ["Fe", "4d", 0.25, 0.25, 0.5], ["P", "4e", 0, 0.1183, 0.25], ["P", "8f", 0.2125, 0.0728, 0.7934], ["O", "8f", 0.0736, 0.2139, 0.3887], ["O", "8f", 0.0812, 0.004, 0.1995], ["O", "8f", 0.1877, 0.2221, 0.8704], ["O", "8f", 0.2121, 0.4474, 0.5945], ["O", "8f", 0.2402, 0.3877, 0.3252]], "relaxed_in": "r²SCAN+U (U = 2.5 eV on Fe)", "starting_structure": "a calculated one from the Materials Project"}, "ground_state": {"method": "r²SCAN+U", "program": "dft", "energy_above_hull_meV_per_atom": 0, "magnetic_order": "antiferromagnetic"}, "notes_on_the_results": {"notes": ["Electrons, whose edge lies at Γ: 93 mₑ along a, 160 along b and 2200 normal to the ab plane, with a harmonic mean of 170. Their density-of-states mass, with all bands and valleys, is 30.1 mₑ. At the edge's own wavevector, the next band of its spin lies 0.02 eV higher. Among the states within 0.1 eV of the edge, that vertical distance falls to about 0.01 eV.", "Holes, whose edge lies at the zone-boundary point k = (1, 0, 0): 3.28 mₑ at 2° from c, 7.32 along b and 56 at 2° from the normal to the bc plane, with a harmonic mean of 6.53. Their density-of-states mass, with all bands and valleys, is 7.26 mₑ. At the edge's own wavevector, the next band of its spin lies 0.33 eV lower. Among the states within 0.1 eV of the edge, that vertical distance falls to about 0.05 eV.", "HSE06 puts the conduction bottom at zone-boundary point k = (0.5, 0.5, 0), so the electrons' masses may differ from these."], "on_the_method": {"known_error": "We have no test on magnets or on bands as narrow as its electrons' and holes', whose masses depend strongly on the functional and the U, and whose real carriers often hop as small polarons."}}, "run_times": {"this_property": ["r²SCAN+U single point with band energies, 5 runs (40 atoms, 84 k-points, spin-polarised): from 53 s (bands at 74 k-points) to 2.4 min (bands at 274 k-points) on 16 vCPUs (AMD EPYC), summing to 10 min.", "BoltzTraP2, band interpolation and Boltzmann transport (40 atoms, 16 bands, 612 irreducible k-points): 12 s on 4 vCPUs (AMD EPYC).", "Together these used 2.7 vCPU-hours."]}}